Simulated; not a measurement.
{"formula": "Cu2Ga2Te3S", "space_group": "C2", "property": "Seebeck coefficient against doping and temperature", "of": {"carriers": "electrons"}, "method": {"name": "Boltzmann equation at a constant relaxation time, on r²SCAN's bands with spin–orbit coupling and without rVV10", "program": "The DFT code and BoltzTraP2 26.3.1", "known_error": "In our tests on 18 doped crystals with gaps under 1 eV in r²SCAN, it missed 76 measured coefficients by 24 μV/K in the median, and nine in ten by under 100."}, "notes": ["BoltzTraP2 interpolated the bands from 413 k-points that symmetry leaves distinct, and misses further points near the edges by about 1 meV.", "Each mass is that of one parabolic band with as many electrons and the same conductivity or Seebeck coefficient. Those are of the electrons alone, and count the undoped crystal's own among them.", "The values without an axis are for grains of all orientations side by side. In so low a symmetry the axes are the conductivity's principal ones, which are found anew at each doping and temperature.", "While one sign of carrier conducts, the coefficient depends on how the relaxation time changes with energy, and not on its length. The second set of values has scattering in proportion to the density of states, which in doped crystals missed measurements by more, nearly always falling short, and sometimes had the wrong sign.", "Doping only moves the Fermi level in the static crystal's bands, which is crude at 10²¹ per cm³. Phonon drag and polarons are left out, and whether the crystal can be so doped or so heated isn't calculated.", "The remaining notes are on the crystal's structure and ground state.", "r²SCAN+rVV10 puts Cu's and Ag's filled d levels too high, so such a compound's gap is typically 0.6 to 1.1 eV too narrow, and can close."], "caution": "Some of these results are doubtful; see the notes after them.", "structure": {"cell": {"a": 12.885, "b": 5.837, "c": 5.816, "beta": 116.17}, "sites": [["Cu", "4c", 0.113, 0, 0.8357], ["Ga", "4c", 0.1194, 0.4545, 0.3866], ["Te", "2a", 0, 0.7312, 0], ["Te", "4c", 0.2495, 0.7221, 0.7656], ["S", "2b", 0, 0.2252, 0.5]], "relaxed_in": "r²SCAN+rVV10", "starting_structure": "a calculated one, made by putting other elements into a structure from the Materials Project or the Crystallography Open Database and relaxing it with the learned potential PET-OMat"}, "values": {"net_doping_per_cm3": [1e+18, 1e+19, 1e+20, 1e+21], "seebeck_coefficient_microvolt_per_K": {"300 K": [-241, -130, -69, null], "600 K": [-418, -250, -132, -69], "900 K": [-468, -344, -192, -95]}, "seebeck_coefficient_with_scattering_by_density_of_states_microvolt_per_K": {"300 K": [-164, -6, -17, null], "600 K": [-274, -95, -18, 23], "900 K": [-348, -174, -41, 17]}, "seebeck_coefficient_by_axis_microvolt_per_K": {"best conducting": {"300 K": [-244, -134, -71, null], "600 K": [-424, -255, -134, -67], "900 K": [-487, -347, -192, -93]}, "second": {"300 K": [-239, -131, -71, null], "600 K": [-419, -252, -135, -73], "900 K": [-473, -348, -196, -101]}, "third": {"300 K": [-238, -124, -65, null], "600 K": [-408, -240, -126, -65], "900 K": [-429, -333, -184, -88]}}, "conductivity_over_relaxation_time_1e18_per_ohm_m_s": {"300 K": [0.21, 1.6, 10, null], "600 K": [0.14, 1.3, 9.3, 54], "900 K": [0.12, 0.99, 8.1, 49]}, "conductivity_over_relaxation_time_by_axis_1e18_per_ohm_m_s": {"best conducting": {"300 K": [0.24, 2.0, 13, null], "600 K": [0.17, 1.6, 12, 68], "900 K": [0.15, 1.2, 10, 62]}, "second": {"300 K": [0.2, 1.6, 10, null], "600 K": [0.14, 1.2, 9.2, 56], "900 K": [0.12, 0.98, 8.1, 52]}, "third": {"300 K": [0.17, 1.3, 7.5, null], "600 K": [0.11, 0.99, 6.8, 36], "900 K": [0.093, 0.74, 5.9, 33]}}, "undoped_seebeck_coefficient_microvolt_per_K": {"600 K": -372, "900 K": -239}, "undoped_seebeck_coefficient_with_scattering_by_density_of_states_microvolt_per_K": {"600 K": -600, "900 K": -394}, "undoped_seebeck_coefficient_by_axis_microvolt_per_K": {"best conducting": {"600 K": -506, "900 K": -331}, "second": {"600 K": -383, "900 K": -250}, "third": {"600 K": -199, "900 K": -107}}, "undoped_conductivity_over_relaxation_time_1e18_per_ohm_m_s": {"600 K": 0.0023, "900 K": 0.053}, "undoped_conductivity_over_relaxation_time_by_axis_1e18_per_ohm_m_s": {"best conducting": {"600 K": 0.0025, "900 K": 0.06}, "second": {"600 K": 0.0022, "900 K": 0.052}, "third": {"600 K": 0.0021, "900 K": 0.047}}, "undoped_carriers_of_each_sign_per_cm3": {"600 K": 1.2e+16, "900 K": 3.7e+17}, "fermi_level_above_the_conduction_band_bottom_eV": {"300 K": [0.0, 0.1, 0.23, null], "600 K": [-0.09, 0.04, 0.21, 0.49], "900 K": [-0.22, -0.05, 0.16, 0.46]}, "conductivity_mass_in_electron_masses": {"300 K": [0.14, 0.17, 0.28, null], "600 K": [0.2, 0.22, 0.3, 0.53], "900 K": [0.28, 0.29, 0.35, 0.58]}, "seebeck_mass_in_electron_masses": {"300 K": [0.14, 0.23, 0.51, null], "600 K": [0.28, 0.34, 0.55, 1.2], "900 K": [0.45, 0.48, 0.64, 1.1]}, "highest_power_factor_over_relaxation_time_1e10_W_per_m_K2_s": {"300 K": 7.5, "600 K": 25, "900 K": 44}, "doping_at_that_power_factor_per_cm3": {"300 K": 9e+20, "600 K": 1e+21, "900 K": 9e+20}, "seebeck_coefficient_at_that_power_factor_microvolt_per_K": {"300 K": -38, "600 K": -69, "900 K": -97}, "with_a_coefficient_of_at_least_100_microvolt_per_K": {"highest_power_factor_over_relaxation_time_1e10_W_per_m_K2_s": {"300 K": 4.6, "600 K": 18, "900 K": 44}, "doping_at_that_power_factor_per_cm3": {"300 K": 4e+19, "600 K": 2e+20, "900 K": 8e+20}, "seebeck_coefficient_at_that_power_factor_microvolt_per_K": {"300 K": -101, "600 K": -101, "900 K": -101}}, "gap_of_these_bands_eV": 0.74}, "ground_state": {"method": "r²SCAN+rVV10", "program": "dft", "energy_above_hull_meV_per_atom": 29, "magnetic_order": "none"}, "notes_on_the_results": {"notes": ["The undoped crystal's own electrons and holes change the coefficient by 10 μV/K or more up to 10¹⁸ per cm³ at 900 K, and the second set's often at heavier doping and lower temperature too. Those values hang on the gap, and on giving electrons and holes the same relaxation time. r²SCAN usually makes a gap too narrow. HSE06 gives these bands a gap of 1.36 eV.", "The bands have a gap of 0.74 eV, against a gap of 0.83 eV without spin–orbit coupling.", "Within 0.3 eV of their bottom, the conduction bands have minima at Γ (one valley) and at the zone-boundary point k = (0.5, 0.5, −0.5) (2 valleys, 0.12 eV higher). Here k is in the reciprocal axes of the conventional cell. Valleys with a barrier of under 15 meV between them count as one.", "The undoped values hang on the gap, and the coefficient above all on the assumption that electrons and holes have the same relaxation time. At 600 K they hold only for a perfect crystal, since a real one's defects can outnumber so few carriers. At 300 K the gap is too wide for the sums to give them.", "A null Seebeck coefficient at one doping is where the Fermi level would lie over 0.5 eV beyond the gap, which wasn't calculated.", "The highest power factor is sought among the dopings of 10¹⁷ to 10²¹ per cm³ that give the coefficient the carriers' own sign, and leave the Fermi level within 0.5 eV of the gap. At 300 and 600 K it is still rising at one of those limits. At 300, 600 and 900 K its coefficient is under 100 μV/K in size, so the carriers' own conduction of heat would leave a poor thermoelectric."]}, "run_times": {"this_property": ["r²SCAN single point, 2 runs (8 atoms): 10 s (48 k-points) and 20 s (200 k-points) on 4 vCPUs (AMD EPYC).", "r²SCAN single point with band energies (8 atoms, 135 k-points, bands at 179 k-points): 17 s on 16 vCPUs (AMD EPYC).", "r²SCAN single point with band energies (8 atoms, 135 k-points, bands at 5 k-points): 18 s on 4 vCPUs (AMD EPYC).", "r²SCAN+SOC single point with band energies, 4 runs (8 atoms, 96 k-points): from 27 s (bands at 40 k-points) to 73 s (bands at 191 k-points) on 16 vCPUs (AMD EPYC), summing to 3.3 min.", "BoltzTraP2, band interpolation and Boltzmann transport (8 atoms, 16 bands, 413 irreducible k-points): 24 s on 4 vCPUs (AMD EPYC).", "BoltzTraP2, band interpolation and search for valleys (8 atoms, 16 bands, 413 irreducible k-points): 16 s on 4 vCPUs (AMD EPYC).", "Together these used 63 vCPU-minutes."]}}